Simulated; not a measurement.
{"formula": "C15H13FN2O", "space_group": "C2", "property": "spin–orbit splittings at the band edges", "method": {"name": "r²SCAN with spin–orbit coupling", "program": "dft", "known_error": "In our tests on 11 semiconductors with no atom heavier than tellurium, r²SCAN's split-off energies were typically 5% under the measured ones (in Carrier and Wei, arXiv:cond-mat/0403409), while its gaps are usually too narrow, and its spin splittings have had only one test against measurement (Sakano et al., arXiv:1205.3005)."}, "notes": ["The bands, and so the gap, were made self-consistent with spin–orbit coupling, with no atom moved.", "Coordinates of k are in the reciprocal axes of the conventional cell.", "The remaining notes are on the crystal's structure and ground state.", "In a crystal of molecules, the gap in r²SCAN+rVV10 was typically 35 to 45% narrower than by G₀W₀ in our tests."], "values": {"r²SCAN_gap_without_the_coupling_eV": 3.17, "r²SCAN_gap_with_the_coupling_eV": 3.17, "valence_top_at": "zone-boundary point k = (0.5, 0.5, 0)", "conduction_bottom_at": "zone-boundary point k = (1, 0, 0)", "valence_spin_splitting_meV": 0, "valence_spin_splitting_coefficient_α_eV_Å": "under 0.05", "conduction_spin_splitting_meV": 0, "conduction_spin_splitting_coefficient_α_eV_Å": "under 0.05"}, "structure": {"cell": {"a": 20.019, "b": 5.064, "c": 13.149, "beta": 115.23}, "sites": [["C", "4c", 0.0057, 0, 0.1328], ["C", "4c", 0.0257, 0.2555, 0.7416], ["C", "4c", 0.0215, 0.2141, 0.2068], ["C", "4c", 0.0552, 0.841, 0.8897], ["C", "4c", 0.0869, 0.1005, 0.7624], ["C", "4c", 0.0825, 0.3941, 0.2262], ["C", "4c", 0.1017, 0.8918, 0.8376], ["C", "4c", 0.1152, 0.8933, 0.4878], ["C", "4c", 0.1367, 0.721, 0.5788], ["C", "4c", 0.1595, 0.1088, 0.493], ["C", "4c", 0.1867, 0.5525, 0.2126], ["C", "4c", 0.2014, 0.7661, 0.675], ["C", "4c", 0.2086, 0.5827, 0.1151], ["C", "4c", 0.224, 0.1557, 0.5892], ["C", "4c", 0.2446, 0.9877, 0.6814], ["H", "4c", 0.0425, 0.966, 0.0931], ["H", "4c", 0.0666, 0.6751, 0.9469], ["H", "4c", 0.064, 0.8596, 0.4138], ["H", "4c", 0.0842, 0.5743, 0.2734], ["H", "4c", 0.1217, 0.1424, 0.72], ["H", "4c", 0.1026, 0.5516, 0.5748], ["H", "4c", 0.1492, 0.7667, 0.8547], ["H", "4c", 0.1439, 0.2445, 0.4229], ["H", "4c", 0.1669, 0.7474, 0.2243], ["H", "4c", 0.178, 0.2058, 0.0677], ["H", "4c", 0.2193, 0.3625, -0.0091], ["H", "4c", 0.218, 0.6297, 0.7453], ["H", "4c", 0.2424, 0.8266, 0.4069], ["O", "4c", 0.2362, 0.794, 0.1043], ["N", "4c", 0.1309, 0.3488, 0.1893], ["N", "4c", 0.1978, 0.3734, 0.0488], ["F", "4c", 0.0105, 0.4539, 0.6666]], "relaxed_in": "r²SCAN+rVV10", "starting_structure": "a measured one from the Crystallography Open Database"}, "ground_state": {"method": "r²SCAN+rVV10", "program": "dft", "energy_above_hull_meV_per_atom": 225, "magnetic_order": "none"}, "notes_on_the_results": {"notes": ["Without the coupling, neither edge is a threefold level that lies clear of the other bands, so no split-off energy is given.", "Spins at the valence edge: the band's two branches lie within 1 meV of each other. Near the zone-boundary point k = (0.5, 0.5, 0) they have no splitting that is linear in k, or one with a coefficient under 0.05 eV Å.", "Spins at the conduction edge: the band's two branches lie within 1 meV of each other. Near the zone-boundary point k = (1, 0, 0) they have no splitting that is linear in k, or one with a coefficient under 0.05 eV Å.", "The remaining notes are on the crystal's structure and ground state.", "Its volume ends 8% smaller than in the measured structure from which it began. The calculation leaves out thermal and zero-point expansion."]}, "run_times": {"this_property": ["r²SCAN single point, 2 runs (64 atoms): 19 s (24 k-points) and 38 s (81 k-points) on 16 vCPUs (Intel Xeon).", "r²SCAN single point with band energies, 2 runs (64 atoms, 24 k-points): 39 s (bands at 26 k-points) and 51 s (bands at 36 k-points) on 16 vCPUs (Intel Xeon).", "r²SCAN+SOC single point with band energies (64 atoms, 24 k-points, with a search for the band edges over many further k-points): 2.8 min on 16 vCPUs (Intel Xeon).", "Together these used 84 vCPU-minutes."]}}